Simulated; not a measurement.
{"formula": "Ca2AuGe2", "space_group": "C2/m", "property": "Mössbauer parameters", "of": {"nucleus": "197Au"}, "method": {"name": "r²SCAN", "program": "dft", "known_error": "Those of linear gold(I) were 11 to 38% too small, and those of square-planar gold(III) up to 1.9 mm/s off, most of all where the measured one is near zero."}, "notes": ["Spin–orbit coupling is left out, which can move the gradients at and beside Au. In our tests it moved some heavy elements' by next to nothing, and Bi's in Bi₂Se₃ by over half.", "The line was fitted to shifts from −1.47 to +2.45 mm/s, so one outside that range may be further off."], "structure": {"cell": {"a": 10.72, "b": 4.467, "c": 10.757, "beta": 118.54}, "sites": [["Ca", "4i", 0.0231, 0, 0.3315], ["Ca", "4i", 0.1895, 0, 0.108], ["Au", "4i", 0.2662, 0, 0.6632], ["Ge", "4i", 0.3671, 0, 0.4423], ["Ge", "4i", 0.4813, 0, 0.1083]], "relaxed_in": "r²SCAN", "starting_structure": "a calculated one from the Alexandria database"}, "values": {"sites": {"Au": {"isomer_shift_mm_per_s": null, "quadrupole_splitting_mm_per_s": 3.16, "Vzz_1e21_V_per_m2": 29.7, "asymmetry": 0.15, "Vzz_axis": "at 89° to its shortest bond (to Ge)"}}}, "ground_state": {"method": "r²SCAN", "program": "dft", "energy_above_hull_meV_per_atom": 11, "magnetic_order": "none"}, "notes_on_the_results": {"notes": ["The parameters are for atoms at rest. Velocities are for the γ ray of 77.3 keV. The splitting has the sign of eQVzz, for the ground level's tabulated quadrupole moment Q of +547 mb (Stone, IAEA, INDC(NDS)-0833, 2021).", "At Au the isomer shift comes out as +3.73 mm/s.", "By Löwdin's projections in the DFT code, Au's d orbitals hold 9.59 electrons, and dxy + dx²−y² − (dxz + dyz)/2 − dz² is −0.04, with z along the axis of Vzz. These counts move charge from anions to cations, so they compare only between sites with like neighbours, and to about 0.03 electron. A positive imbalance makes Vzz more positive, but uneven p orbitals, which aren't counted, often outweigh it.", "The isomer shift is against a source in Pt, from the density at the nucleus by a straight line that is fitted to the measured shifts of 12 sites. It misses those by nearly a fifth of their range, so the shift isn't given as a value."]}, "run_times": {"this_property": ["r²SCAN single point with electric field gradients (10 atoms, 2,160 k-points): 2.0 min on 16 vCPUs (Intel Xeon).", "r²SCAN single point with electric field gradients on a coarser k-mesh as a check (10 atoms, 960 k-points): 3.3 min on 4 vCPUs (Intel Xeon).", "r²SCAN single point (10 atoms, 450 k-points): 12 s on 16 vCPUs (AMD EPYC).", "Together these used 49 vCPU-minutes."]}}